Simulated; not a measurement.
{"formula": "MnAsO4·H2O", "space_group": "C2/c", "property": "magnetic ground state among collinear orders", "method": {"name": "r²SCAN+U (U = 1.7 eV on Mn)", "program": "dft", "known_error": "On oxides and halides with a U in our tests, it told rightly whether a magnet has a net moment or is an antiferromagnet in 158 of 184, missed measured ordered moments by 0.3 μB on average, and gave an order to 10 of 11 that really have none. Its competing phases and elements may have used one too. Put on one zero, their energies agreed within 0.13 meV per atom in nine of ten, but about one magnetic run in fifty ended in another state."}, "notes": ["The moments are spins alone, and a site's is that within a sphere whose radius is about 0.4 of its atom's shortest bond.", "In our tests on oxides, the gap in r²SCAN with a U missed measured ones by 0.5 eV on average, and was about as often too wide as too narrow."], "caution": "Some of these results are doubtful; see the notes after them.", "values": {"magnetic_order": "antiferromagnetic", "kind_of_order_is_decided_in_this_method": true, "net_moment_μB_per_formula_unit": 0.0, "site_moments_μB": {"Mn": [3.34, -3.34]}, "list_of_orders": [{"order": "the ground state's order (spins opposed in all of the Mn–Mn pairs at 4.06 Å and all at 5.28 Å)", "energy_meV_per_magnetic_atom": -5.7}, {"order": "spins opposed in all of the Mn–Mn pairs at 4.06 Å and half at 5.28 Å", "energy_meV_per_magnetic_atom": -5.6}, {"order": "spins opposed in all of the Mn–Mn pairs at 4.06 Å and none at 5.28 Å", "energy_meV_per_magnetic_atom": -3.2}, {"order": "spins opposed in half of the Mn–Mn pairs at 4.06 Å and none at 5.28 Å", "energy_meV_per_magnetic_atom": -1.7}, {"order": "parallel spins", "energy_meV_per_magnetic_atom": 0}]}, "structure": {"cell": {"a": 6.995, "b": 7.906, "c": 7.485, "beta": 111.78}, "sites": [["Mn", "4c", 0.25, 0.25, 0], ["H", "8f", 0.0827, 0.0324, 0.7004], ["As", "4e", 0, 0.4303, 0.25], ["O", "4e", 0, 0.8932, 0.25], ["O", "8f", 0.0278, 0.3089, 0.077], ["O", "8f", 0.2154, 0.4505, 0.8462]], "relaxed_in": "r²SCAN+U (U = 1.7 eV on Mn)", "starting_structure": "a calculated one from the Materials Project"}, "ground_state": {"method": "r²SCAN+U", "program": "dft", "energy_above_hull_meV_per_atom": 0}, "notes_on_the_results": {"notes": ["By their coarse meshes of k-points, the list's energies can be several meV off.", "Spins are opposed in all of the Mn–Mn pairs at 4.06 Å and in all at 5.28 Å. The spins form alternating (100) layers, 3.2 Å apart.", "This is the lowest state found from eight collinear starts. The list's distances and energies, per Mn, are from rougher runs with fewer k-points, on the structure relaxed from parallel spins. With the full k-points, and relaxed only where that promised a gain, this state lies 5.7 meV per Mn below parallel spins. Relaxing this order promised next to no gain, so its structure is the one to which the parallel start relaxed. The list leaves out further states, from −1.3 up.", "The electrons with a U may settle in several states, and this is the lowest that a search found in this cell."]}}